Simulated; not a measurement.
{"formula": "Sc4SiSe3", "space_group": "I4/mmm", "property": "shifts of the vibrations at Γ with pressure", "method": {"name": "harmonic modes at Γ, from force constants by perturbation theory in r²SCAN, in cells with 2% less and more volume, with the shape and atoms relaxed", "program": "The DFT code, with our own scripts for the modes and their slopes", "known_error": "In our only test on a metal, Sb, the slope was nearly twice the measured one, while in 14 insulators without moments, half of 62 measured slopes, all under 10 cm⁻¹ per GPa, were met within 0.4."}, "notes": ["A Grüneisen parameter is −d ln ν/d ln V, and a slope is that times the frequency over the bulk modulus, both at zero pressure and 0 K.", "In our tests, two codes' Grüneisen parameters differed by up to 0.15 for lines above 170 cm⁻¹, and mostly by up to 0.4 for those from 90 to 150, and none under 90 was compared. For a line near 90 cm⁻¹ that pressure softens fast, they were −5.9 and −4.4.", "In our tests on 20 non-magnetic metals in r²SCAN, 1.5 times the k-points along each axis changed the highest line's Grüneisen parameter by 3% or less in 18, and by 10 and 14% in the other two.", "The k-points can move a metal's low modes far: in our tests a denser mesh raised one by half in one metal, and made a large imaginary one real in another."], "caution": "Some of these results are doubtful; see the notes after them.", "structure": {"cell": {"a": 5.449, "c": 11.011}, "sites": [["Sc", "4c", 0, 0.5, 0], ["Sc", "4e", 0, 0, 0.2375], ["Si", "2a", 0, 0, 0], ["Se", "2b", 0, 0, 0.5], ["Se", "4d", 0, 0.5, 0.25]], "relaxed_in": "r²SCAN", "starting_structure": "a calculated one from the Alexandria database"}, "values": {"highest_mode_slope_cm-1_per_GPa": 3.8, "highest_mode_gruneisen_parameter": 0.88, "least_gruneisen_parameter_of_modes_from_50_cm-1": -0.1, "modes": [{"frequency_cm-1": 101, "symmetry": "Eu", "allowed_in": "infrared", "gruneisen_parameter": 0.4, "slope_cm-1_per_GPa": 0.4, "kinetic_energy_and_motion": "Se 59%, Sc 39%"}, {"frequency_cm-1": 108, "symmetry": "Eg", "allowed_in": "Raman", "gruneisen_parameter": -0.1, "slope_cm-1_per_GPa": -0.2, "kinetic_energy_and_motion": "Se 60%, Sc 40%"}, {"frequency_cm-1": 111, "symmetry": "A2u", "allowed_in": "infrared", "gruneisen_parameter": 0.0, "slope_cm-1_per_GPa": 0.0, "kinetic_energy_and_motion": "Se 55%, Sc 42%"}, {"frequency_cm-1": 133, "symmetry": "Eu", "allowed_in": "infrared", "gruneisen_parameter": 0.4, "slope_cm-1_per_GPa": 0.6, "kinetic_energy_and_motion": "Sc 69%, Si 17%"}, {"frequency_cm-1": 163, "symmetry": "A2u", "allowed_in": "infrared", "gruneisen_parameter": 3.3, "slope_cm-1_per_GPa": 6.4, "kinetic_energy_and_motion": "Se 52%, Sc 40%; stretches Sc–Se"}, {"frequency_cm-1": 166, "symmetry": "B1g", "allowed_in": "Raman", "gruneisen_parameter": 1.9, "slope_cm-1_per_GPa": 3.8, "kinetic_energy_and_motion": "Se 100%"}, {"frequency_cm-1": 177, "symmetry": "B2u", "allowed_in": "neither Raman nor infrared", "gruneisen_parameter": 2.48, "slope_cm-1_per_GPa": 5.2, "kinetic_energy_and_motion": "Sc 100%; stretches Sc–Se"}, {"frequency_cm-1": 201, "symmetry": "A1g", "allowed_in": "Raman", "gruneisen_parameter": 1.41, "slope_cm-1_per_GPa": 3.4, "kinetic_energy_and_motion": "Sc 100%"}, {"frequency_cm-1": 231, "symmetry": "A2u", "allowed_in": "infrared", "gruneisen_parameter": 2.68, "slope_cm-1_per_GPa": 7.3, "kinetic_energy_and_motion": "Sc 60%, Se 39%; stretches Sc–Se"}, {"frequency_cm-1": 235, "symmetry": "Eu", "allowed_in": "infrared", "gruneisen_parameter": 2.28, "slope_cm-1_per_GPa": 6.3, "kinetic_energy_and_motion": "Sc 62%, Se 38%; stretches Sc–Se"}, {"frequency_cm-1": 237, "symmetry": "Eg", "allowed_in": "Raman", "gruneisen_parameter": 2.21, "slope_cm-1_per_GPa": 6.2, "kinetic_energy_and_motion": "Sc 60%, Se 40%; stretches Sc–Se"}, {"frequency_cm-1": 244, "symmetry": "Eu", "allowed_in": "infrared", "gruneisen_parameter": 1.96, "slope_cm-1_per_GPa": 5.7, "kinetic_energy_and_motion": "Sc 64%, Se 36%; stretches Sc–Se"}, {"frequency_cm-1": 326, "symmetry": "Eu", "allowed_in": "infrared", "gruneisen_parameter": 1.44, "slope_cm-1_per_GPa": 5.6, "kinetic_energy_and_motion": "Si 74%, Sc 26%; stretches Sc–Si"}, {"frequency_cm-1": 366, "symmetry": "A2u", "allowed_in": "infrared", "gruneisen_parameter": 0.88, "slope_cm-1_per_GPa": 3.8, "kinetic_energy_and_motion": "Si 82%, Sc 17%; stretches Sc–Si"}], "bulk_modulus_GPa": 84, "percent_change_of_axes_for_1_percent_of_volume": {"a": 0.3, "c": 0.39}}, "ground_state": {"method": "r²SCAN", "program": "dft", "energy_above_hull_meV_per_atom": 3, "magnetic_order": "none"}, "notes_on_the_results": {"notes": ["If it's really a metal, free electrons largely hide the infrared lines.", "A separate calculation of its harmonic spectrum, by frozen waves, found no imaginary mode at its own wavevectors."]}, "run_times": {"this_property": ["r²SCAN relaxation in a fixed cell, 5 runs (8 atoms, 600 k-points): from 9 s to 16 s (both of those: 2 steps) on 16 vCPUs, summing to 52 s.", "r²SCAN DFPT Γ-point phonons with their ground state, 3 runs (8 atoms, 600 k-points): 6.2 to 10 min each on 16 vCPUs, summing to 24 min.", "Together these used 6.7 vCPU-hours."]}}